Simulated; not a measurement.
{"formula": "Tm2V2O7", "space_group": "Fd-3m", "property": "lattice thermal conductivity", "of": {"temperature_K": 300}, "method": {"name": "the phonons' Boltzmann equation with three-phonon, four-phonon and isotope scattering but none by spins, and wave-like tunnelling between branches, on forces from r²SCAN+U", "program": "Our DFT code, phono3py 4.13 and FourPhonon 1.3, with our own scripts for the force constants", "known_error": "In our tests near 300 K, some in PBEsol, crystals that were too anharmonic for this method or had imaginary modes came out at 0.3 to 4 times the measured value."}, "notes": ["The crystal is taken as perfectly ordered, and any mixing of its elements on one kind of site, as in a solid solution, would usually lower the conductivity, and greatly if their masses differ widely.", "The forces are those of the ferromagnetic state that was calculated, at 0 K. Heat that the spins carry is left out, and so is their scattering of phonons. That scattering would lower the lattice's part, above all where the spins are disordered. In our test at 300 K, MnF₂, MnO and MnTe, and NiO and Fe₂O₃ with a U, came out at 0.7 to 1.4 times their measured conductivities, but Cr₂O₃ at 3.4 times.", "Wavevectors q are in the reciprocal axes of the conventional cell.", "Our tests of these vibrations against measurement had no crystal with a partly filled 4f shell in the core.", "The remaining notes are on the crystal's structure and ground state.", "Tm is calculated as trivalent, with its 4f electrons held in the core, so their moment and levels are left out. Its PAW file is pslibrary's, regenerated with an added f projector that was set by agreement with VASP.", "Tm's empty 4f level may really lie below the conduction band, and narrow the gap.", "r²SCAN+U can choose the wrong magnetic order, or give one to a crystal that really has none.", "A U can give moments to a compound with one d electron that really has none, as it does the metal SrVO₃, and VO₂, whose ions really pair."], "caution": "Some of these results are doubtful; see the notes after them.", "values": {"conductivity_W_per_m_K": null}, "structure": {"origin_choice": 2, "cell": {"a": 9.903}, "sites": [["Tm", "16c", 0, 0, 0], ["V", "16d", 0.5, 0.5, 0.5], ["O", "8a", 0.125, 0.125, 0.125], ["O", "48f", 0.4176, 0.125, 0.125]], "relaxed_in": "r²SCAN+U (U = 1 eV on V)", "starting_structure": "a calculated one from the Materials Project"}, "ground_state": {"method": "r²SCAN+U", "program": "our DFT code", "energy_above_hull_meV_per_atom": 33, "magnetic_order_without_4f_moments": "ferromagnetic"}, "notes_on_the_results": {"notes": ["The conductivity isn't settled, since at 300 K the calculated widths of its phonons are on average 10.3% of their frequencies, and we trust this perturbation theory only up to 8%. The fitted force constants give no imaginary phonon.", "The solution itself came to 1.81 W/(m K), as a mean over directions. That and the figures below may be far off, and count as no values. In our tests, crystals that were too anharmonic mostly came out at 0.4 to 0.9 times their measured conductivities, but CuI at 4 times. The force constants were fitted to the forces in 32 randomly displaced supercells, with Born charges found by perturbation theory in our DFT code with PBEsol+U, on the crystal as relaxed in that, with a U of 2.4 eV on V.", "The heat capacity is 2.93 MJ/(m³ K). In displacements as large as classical thermal motion's, the cubic forces are 14% of the harmonic ones. The strongest bonds set that figure, which says little of a loosely held atom. Over all the modes, most of which carry little heat, the phonons' widths are on average 10.3% of their frequencies. Four-phonon collisions make 18% of the scattering of those that carry the heat.", "Half of the heat is carried by phonons below 126 cm⁻¹, and nine tenths below 405, in a spectrum that reaches 778. Half is carried by free paths of over 1.1 nm, in modes that hold 3.0% of the heat capacity. Half is carried by phonons that are faster than 2.5 km/s, and half by those that live longer than 0.47 ps. These medians follow whichever modes still carry the heat, so more scattering can raise them.", "By frequency, in steps of 100 cm⁻¹ from zero, the shares of the heat are 47, 24, 12, 6, 5 and 3%, with 2% above 600. By branch, counted from the lowest at each wavevector, the first 6 carry 9, 10, 2, 2, 1 and 19%, and the other 60 together 56%.", "These are the 8 modes with the largest shares of the heat on this mesh of 343 wavevectors, each with its number of equivalent wavevectors, its frequency, speed and lifetime, and their joint share: branch 6 at q = (1/7, 1/7, 1/7), ×8, 51 cm⁻¹, 5.0 km/s, 4.2 ps, 9.9%; branch 2 at q = (1/7, 1/7, 1/7), ×8, 30 cm⁻¹, 3.1 km/s, 7.0 ps, 6.6%; branch 1 at q = (1/7, 1/7, 1/7), ×8, 30 cm⁻¹, 3.1 km/s, 7.0 ps, 6.6%; branch 6 at q = (2/7, 0, 0), ×6, 62 cm⁻¹, 4.8 km/s, 4.3 ps, 6.5%; branch 19 at q = (3/7, 1/7, 1/7), ×24, 179 cm⁻¹, 5.4 km/s, 0.33 ps, 1.6%; branch 2 at q = (2/7, 0, 0), ×6, 31 cm⁻¹, 2.7 km/s, 3.1 ps, 1.5%; branch 1 at q = (2/7, 0, 0), ×6, 31 cm⁻¹, 2.7 km/s, 3.1 ps, 1.5%; branch 6 at q = (2/7, 2/7, 0), ×12, 74 cm⁻¹, 3.0 km/s, 1.5 ps, 1.5%. The modes nearest Γ also stand for the longer waves that the mesh misses, so their shares, and those of the lowest frequencies, depend on the mesh. The four-phonon rates are sampled at random, so the lifetime and share of a mode that is scattered mostly that way can be far off.", "It would be 12% higher without four-phonon scattering, the same with one isotope of each element, and the same by relaxation times. Tunnelling between modes gives 58% of it, or 1.0 W/(m K), which is left out of the shares of the heat above. Our own correction for the longest sound waves, which phono3py's mesh samples poorly, gives 6% of the conductivity. In grains of 100 nm, whose walls scatter every phonon, it is 1.75 W/(m K), or 97% as much. That includes 1.0 W/(m K) of tunnelling, which was calculated again with the walls' scattering added to the modes' widths. Of the heat in those grains, tunnelling aside, half is carried below 137 cm⁻¹ and nine tenths below 418, and the lowest three branches carry 20%. Tunnelling isn't calculated again for the mean values without four-phonon scattering and with one isotope of each element, but is held at 1.0 W/(m K).", "By the fitted force constants, the lowest optical mode at Γ is 46 cm⁻¹, with 99% of its kinetic energy on Tm; and the lowest mode of the waves that double the cell, at L, is 47 cm⁻¹, moving the atoms mostly across the wavevector, with 100% of its kinetic energy on Tm. A mode can be low because its atoms are heavy, so these shares needn't show which atom is held most loosely.", "At 300 K its phonons are strongly damped. Heat then also shifts their frequencies, which is left out, and can change the value by a third or more. The 4f levels of Tm, which scatter phonons and hold heat in a real crystal, are left out.", "A separate calculation of its harmonic spectrum, by frozen waves, found no imaginary mode at its own wavevectors.", "The remaining notes are on the crystal's structure and ground state.", "Learned potentials relaxed some other structures of this formula and put them higher, and DFT didn't calculate them, so one may still be lower."]}, "run_times": {"this_property": ["Drawing of randomly displaced supercells: 1 s on 4 vCPUs (AMD EPYC).", "Our DFT code, r²SCAN+U single point, 36 runs (spin-polarised): from 43 s (66 atoms, 9 k-points) to 3.4 min (110 atoms, 16 k-points) on 16 vCPUs (AMD EPYC), summing to 59 min.", "Our DFT code, PBEsol+U single point, 5 runs (22 atoms, spin-polarised): from 8 s (3×3×3 k-mesh, light settings) to 26 s (4×4×4 k-mesh) on 4 vCPUs, summing to 82 s.", "Our DFT code, PBEsol+U search for the lowest filling of the orbitals, 2 runs (22 atoms, spin-polarised, light settings): 8 s (16 k-points) and 49 s (2×2×2 k-mesh) on 4 vCPUs.", "Our DFT code, PBEsol+U relaxation (22 atoms, 4×4×4 k-mesh, spin-polarised, 5 steps): 55 s on 4 vCPUs (AMD EPYC).", "Our DFT code, PBEsol+U single point with band energies (22 atoms, 6×6×6 k-mesh, bands at 30 k-points, spin-polarised): 10 s on 16 vCPUs (AMD EPYC).", "Our DFT code, PBEsol+U single point with band energies (22 atoms, 6×6×6 k-mesh, bands at 12 k-points, spin-polarised): 30 s on 4 vCPUs (AMD EPYC).", "Our DFT code, PBEsol+U DFPT permittivity and Born charges with their ground state (22 atoms, 5×5×5 k-mesh, 6×6×6 k-mesh for the field's response in a reduced basis, spin-polarised): 2.8 min on 16 vCPUs (AMD EPYC).", "phono3py and FourPhonon, phonon Boltzmann transport with three-phonon scattering and randomly sampled four-phonon processes, after a fit of force constants to given forces (22 atoms, 343 three-phonon q-points): 83 s on 16 vCPUs (AMD EPYC).", "Together these used 17 vCPU-hours."]}}